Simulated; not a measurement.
{"formula": "LaAgTeSe", "space_group": "P2_1/c", "property": "relaxed structure and formation energy", "method": {"name": "r²SCAN+rVV10", "program": "dft", "known_error": "On compounds with a large volume per atom in our tests, it missed measured formation enthalpies by 0.06 eV per atom and volumes by 1.7% on average. Its competing phases and elements may have used any of our builds. Put on one zero, their energies agreed within 0.13 meV per atom in nine of ten, but about one magnetic run in fifty ended in another state."}, "notes": ["A learned potential took the relaxation's first steps, and DFT finished it. No distortion of lower symmetry was looked for, except any that an order of spins or orbitals brings, so the crystal may be unstable against one.", "The values with spin–orbit coupling rest on a further run, with no atom moved. All the others leave it out.", "The hull is built from a list of measured and predicted phases of these elements, in the same method. Most of those were relaxed by a learned potential and then loosely by DFT, which in a few left the potential's cell as it was.", "In our tests the cohesive energies of 22 transition metals missed by 0.4 eV per atom on average, and a compound carries its elements' errors in proportion.", "Our list of phases has no other structure of this formula, so none was compared.", "r²SCAN+rVV10 puts Cu's and Ag's filled d levels too high, so such a compound's gap is typically 0.6 to 1.1 eV too narrow, and can close.", "With spin–orbit coupling a gap in r²SCAN+rVV10 is usually too narrow, so it needn't be nearer the real one than the gap without."], "structure": {"cell": {"a": 6.791, "b": 7.99, "c": 7.862, "beta": 95.3}, "sites": [["Ag", "4e", 0.0506, 0.1728, 0.0324], ["La", "4e", 0.3396, 0.5331, 0.2164], ["Te", "4e", 0.1354, 0.5909, 0.7872], ["Se", "4e", 0.4269, 0.2273, 0.9965]], "relaxed_in": "r²SCAN+rVV10", "before_relaxation": {"source": "a guess, made by putting other elements into another crystal's structure, and relaxing or resizing it with learned potentials", "space_group": "P2_1/c", "cell": {"a": 6.845, "b": 8.031, "c": 7.883, "beta": 95.94}, "sites": [["Ag", "4e", 0.0567, 0.1705, 0.0353], ["La", "4e", 0.3373, 0.5327, 0.2151], ["Te", "4e", 0.1301, 0.5939, 0.7877], ["Se", "4e", 0.4301, 0.2284, 0.9952]]}}, "values": {"formation_energy_eV_per_atom": -1.418, "energy_above_hull_meV_per_atom": 0, "cohesive_energy_eV_per_atom": 4.57, "band_gap_eV": 0.9, "gap_is_direct": true, "least_direct_gap_eV": 0.9, "density_g_per_cm3": 7.09, "volume_Å3_per_atom": 26.55, "magnetic_order": "none", "formation_energy_with_spin_orbit_eV_per_atom": -1.414, "band_gap_with_spin_orbit_eV": 0.74, "least_direct_gap_with_spin_orbit_eV": 0.74, "dimensions_of_bonding": 3, "is_polar": false, "nearest_neighbours_Å": {"Ag–Se": 2.63, "Ag–Te": 2.74, "La–Se": 3.05}, "neighbours": {"Ag": "1 Se at 2.63 Å, 3 Te (1 at 2.74, 1 at 2.78 and 1 at 2.93 Å), 1 Ag at 2.88 Å and 3 La (1 at 3.62, 1 at 3.69 and 1 at 3.70 Å) [AgSeTe₃ tetrahedron, angles 93 to 120°]", "La": "4 Se (1 at 3.05, 1 at 3.06 and 2 at 3.08 Å), 4 Te at 3.37 to 3.70 Å and 3 Ag (1 at 3.62, 1 at 3.69 and 1 at 3.70 Å)", "Te": "3 Ag (1 at 2.74, 1 at 2.78 and 1 at 2.93 Å) and 4 La at 3.37 to 3.70 Å", "Se": "1 Ag at 2.63 Å and 4 La (1 at 3.05, 1 at 3.06 and 2 at 3.08 Å)"}, "lowest_mixture_of_other_formulas": [{"formula": "La2Se3", "space_group": "Pnma", "share_of_atoms": 0.417, "formation_energy_eV_per_atom": -2.356, "structure_is_by_analogy": true}, {"formula": "Ag2Te", "space_group": "P2_1/c", "share_of_atoms": 0.25, "formation_energy_eV_per_atom": -0.081, "structure_is_from": "the Materials Project"}, {"formula": "LaTe2", "space_group": "P4bm", "share_of_atoms": 0.25, "formation_energy_eV_per_atom": -1.642, "structure_is_from": "the Materials Project"}, {"formula": "Ag", "share_of_atoms": 0.083}], "energy_above_that_mixture_meV_per_atom": -5}, "notes_on_the_results": {"notes": ["Through its 3 Te and 1 Se, Ag shares edges with 1 Ag and 5 La, and corners with 4 Ag (Ag–Te–Ag 96 to 141°) and 6 La. Through its 4 Te and 4 Se, La shares faces with 3 La, edges with 5 Ag and 4 La, and corners with 6 Ag and 6 La.", "The formation energy is relative to fcc Ag, double hcp La, trigonal Te and trigonal Se.", "The relaxed crystal is itself among the listed phases, one built by analogy with a form of LaCuTeSe.", "No moments survive from a start with parallel spins.", "The band gap is direct, at Γ."]}, "run_times": {"relaxation_and_ground_state": ["The learned potential PET-MAD, first guess at the structure, which DFT may not use (16 atoms): 18 s on 4 vCPUs (AMD EPYC).", "r²SCAN+rVV10 single point, 2 runs (16 atoms): 20 s (36 k-points) and 35 s (24 k-points, spin-polarised) on 4 vCPUs (AMD EPYC).", "r²SCAN+rVV10 single point, 2 runs (16 atoms): 14 s (90 k-points) and 19 s (128 k-points) on 16 vCPUs (AMD EPYC).", "r²SCAN+rVV10 relaxation (16 atoms, 48 k-points, 6 steps): 21 s on 16 vCPUs (AMD EPYC).", "r²SCAN+rVV10 single point with band energies, 2 runs (16 atoms, 60 k-points): 10 s (bands at 5 k-points) and 33 s (bands at 123 k-points) on 16 vCPUs (AMD EPYC).", "r²SCAN+rVV10+SOC single point with band energies, 2 runs (16 atoms, 36 k-points): 37 s (bands at 13 k-points) and 51 s (with a search for the band edges over many further k-points) on 16 vCPUs (AMD EPYC).", "Together these used 54 vCPU-minutes."]}}